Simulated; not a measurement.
{"formula": "K2Li2SeS", "space_group": "P4mm", "property": "orbital make-up of the electronic states", "method": {"name": "r²SCAN, with Löwdin's projections of the states", "program": "our DFT code", "known_error": "In our tests on 61 crystals, our DFT code and VASP agreed within 0.05 eV on a centre and 1 point on a share nine times in ten, but another choice of orbitals often changes a share by 10 to 60% of itself, and typically moves a centre by 0.1 eV, or by 0.3 for an early metal's d and 0.7 for a metal's p."}, "notes": ["Our DFT code projects the states on free atoms' orbitals, made orthogonal by Löwdin's method, and our own script averages over energy, so counts and shares are approximate.", "A shell's centre is the mean energy of the middle 80% of its filled states, over all its element's atoms, and its marks are the means around their 10% and 90% points. Its count includes its share of the bonds, so a formally empty shell has one too.", "Energies are from the valence-band top, and states are counted down to −17 eV. A shell may have gaps between its marks, so its centre is a mean and needn't be a level. Weight in a distant band can pull a mark far out, and the centre too.", "The shares of the highest filled and the lowest empty state are means over any states that are degenerate with them. Those within 0.3 eV can differ, since a flatter band nearby can outweigh that state.", "These states are calculated without spin–orbit coupling, which would split Se 4p.", "The remaining notes are on the crystal's structure and ground state.", "The gap in r²SCAN is typically 20 to 30% too narrow, by our tests."], "caution": "Some of these results are doubtful; see the notes after them.", "values": {"filled_shells": {"K 3p": {"electrons_per_atom": 6.0, "centre_eV": -13.4, "lower_mark_eV": -13.6, "upper_mark_eV": -13.3}, "Se 4p": {"electrons_per_atom": 5.4, "centre_eV": -0.93, "lower_mark_eV": -1.8, "upper_mark_eV": -0.3}, "S 3p": {"electrons_per_atom": 5.4, "centre_eV": -1.06, "lower_mark_eV": -1.8, "upper_mark_eV": -0.3}}, "shares_within_0.3_eV_of_the_valence_band_top_percent": {"Se 4p": 58, "S 3p": 38, "the rest": 3}, "shares_within_0.3_eV_of_the_conduction_band_bottom_percent": {"S 3p": 3, "Se 4p": 3, "the rest": 94}, "shares_of_the_highest_filled_state_percent": {"Se 4p": 62, "S 3p": 36, "the rest": 2}, "shares_of_the_lowest_empty_state_percent": {"S 3p": 1, "Se 4p": 1, "the rest": 98}}, "structure": {"cell": {"a": 4.404, "c": 7.097}, "sites": [["K", "1a", 0, 0, 0], ["K", "1b", 0.5, 0.5, 0.3196], ["Li", "2c", 0.5, 0, 0.6718], ["Se", "1a", 0, 0, 0.4733], ["S", "1b", 0.5, 0.5, 0.8536]], "relaxed_in": "r²SCAN", "starting_structure": "a calculated one from the Open Quantum Materials Database"}, "ground_state": {"method": "r²SCAN", "program": "our DFT code", "energy_above_hull_meV_per_atom": 6, "magnetic_order": "none"}, "notes_on_the_results": {"notes": ["The highest energy at which K 3p holds most of the states is −13.21 eV, and the next band begins 2.00 eV above that.", "The rest of the states lies in shells that aren't named, such as most elements' outer s, or in no orbital, as between the atoms. At the conduction-band bottom it is so large that the named shells are a poor description. Most metals' empty p shells aren't projected on, so their neighbours' counts and shares take in part of that weight."]}, "run_times": {"this_property": ["Our DFT code, r²SCAN single point with density of states (6 atoms, 144 k-points, 1,352-point k-mesh for the density of states): 53 s on 4 vCPUs (Intel Xeon)."]}}